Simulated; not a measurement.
{"formula": "Si3N4", "space_group": "P6_3/m", "property": "a dopant's or impurity's charge states, levels and formation energy", "of": {"defect": "interstitial Na"}, "series": ["Guests between the atoms in Si3N4 (P6_3/m)", "Na between the atoms in different crystals"], "results": {"r²SCAN": {"method": {"name": "r²SCAN supercell at one k-point, searched from several starting structures in PBEsol, corrected for its size, and set against HSE06's band edges, with the energies of the states that are stable or nearly so from a larger supercell of 168 atoms", "program": "VASP 6.6.1 for the supercells and the alignment of the band edges, and our DFT code for the host's permittivities, gap in HSE06 and competing phases, with our own scripts for the search, the relaxations and the size correction", "known_error": "As it's run here, against 10 measured levels of interstitials (all in Si or Ge), this method was 0.08 eV off on average, or 7% of the gap (18% at worst), where guessing mid-gap is 27% off. Any that it didn't find in the gap (2) count as at its edge. That passed our mark. The tests of the method as it's run here weren't blind: the calculation, and our rules for which values count, were refined after results on those cases had been seen, though nothing was fitted to them. Formation energies were checked only for 8 interstitial 3d metals in Si, and were 0.43 eV (16%) from measured ones on average, and mostly too low.", "formation_energies": "They are VASP's, all raised by 0.03 eV, which is our DFT code's difference from it on single points at a charge of +1, each with its own elements. That is because VASP's PAW files here are lighter."}, "values": {"host_band_gap_in_HSE06_eV": 5.77, "stable_charges": [1, 0], "further_charges_may_be_stable": true, "transition_levels": [{"charges": "+1/0", "above_valence_band_eV": null, "below_conduction_band_eV": null}], "formation_energy_with_fermi_level_at_valence_band_top_eV": {"+1": -2.1, "0": null}, "formation_energy_with_fermi_level_in_mid_gap_eV": 0.78, "growth_for_these_energies": {"favours_the_defect": "most", "chemical_potentials_from_elements_at_0_K_eV": {"Na": -0.57}, "in_equilibrium_with": ["elemental Si", "solid NaSi₂N₃ from the Materials Project"]}}, "bader_charges": {"method": "Bader's partition of r²SCAN's density in our DFT code, on VASP's structures and spins, in units of e. They are usually much smaller than formal charges.", "by_the_cell's_charge": {"+1": {"guest": 0.85, "nearest_neighbours": [{"element": "Si", "count": 6, "mean_charge": 3.21, "in_the_perfect_crystal": 3.22}, {"element": "N", "count": 6, "mean_charge": -2.41, "in_the_perfect_crystal": -2.41}]}}}, "second_code": {"method": "Our DFT code repeated the stable states in r²SCAN as single points on VASP's structures and spins, with its own PAW files and its own energies of the elements. It then searched each for a lower electronic state, with the spin free and the atoms held. The structures, the band edges, any change in a larger supercell and any hydrogen-like estimate are taken from the first calculation, so those aren't checked.", "formation_energy_from_the_elements_in_mid_gap": {"VASP_eV": 0.18, "dft_eV": 0.21, "difference_as_percent": 15.5}, "search_by_charge": {"+1": "It found no state more than 0.05 eV lower."}}}, "HSE06": {"method": {"name": "HSE06 supercell at one k-point, with the atoms relaxed from where r²SCAN left them after a search in PBEsol, and corrected for its size, with r²SCAN's changes of energy in a larger supercell of 168 atoms", "program": "Our DFT code, after the semilocal runs in VASP 6.6.1, with our own scripts for the search, the relaxations and the size correction", "known_error": "As it's run here, against 9 measured levels of interstitials (all in Si or Ge), this method was 0.13 eV off on average, or 12% of the gap (28% at worst), where guessing mid-gap is 26% off. Any that it didn't find in the gap (2) count as at its edge. That missed our pass mark, since it lacked over a fifth of the levels. It gave no value for 1 more. The tests of the method as it's run here weren't blind: the calculation, and our rules for which values count, were refined after results on those cases had been seen, though nothing was fitted to them."}, "values": {"host_band_gap_eV": 5.77, "stable_charges": [1, 0], "further_charges_may_be_stable": true, "transition_levels": [{"charges": "+1/0", "above_valence_band_eV": null, "below_conduction_band_eV": null}]}}, "DD-RSH-CAM": {"method": {"name": "DD-RSH-CAM supercell at one k-point, with the atoms relaxed from where r²SCAN left them after a search in PBEsol, and corrected for its size, with r²SCAN's changes of energy in a larger supercell of 168 atoms", "program": "Our DFT code, after the semilocal runs in VASP 6.6.1, with our own scripts for the search, the relaxations and the size correction", "known_error": "As it's run here, against 9 measured levels of interstitials (all in Si or Ge), this method was 0.23 eV off on average, or 20% of the gap (54% at worst), and mostly too high, where guessing mid-gap is 26% off. Any that it didn't find in the gap (2) count as at its edge. That missed our pass mark, since it lacked over a fifth of the levels. It gave no value for 1 more. The tests of the method as it's run here weren't blind: the calculation, and our rules for which values count, were refined after results on those cases had been seen, though nothing was fitted to them."}, "values": {"host_band_gap_eV": 6.87, "stable_charges": [1, 0], "further_charges_may_be_stable": true, "transition_levels": [{"charges": "+1/0", "above_valence_band_eV": null, "below_conduction_band_eV": null}]}}}, "agreement": "The functionals r²SCAN, HSE06 and DD-RSH-CAM agree that this defect can turn positive (a donor level), and that it is stable at a charge of +1 and 0. A level counts here however deep it is, and needn't dope the crystal. Further charges may be stable in each. No level has a value in two of them. Levels that aren't settled in r²SCAN, HSE06 and DD-RSH-CAM are left out of this comparison, and may differ more. These results aren't independent: the hybrids start from r²SCAN's structures and spins, or from each other's, and try no other charge, and r²SCAN takes HSE06's band edges.", "formation_energy_from_the_elements_in_mid_gap": {"about": "The guest comes from its element at 0 K, and any atom that it replaces returns to its own, so no compound limits their chemical potentials. The Fermi level is in the middle of HSE06's gap, and each method has its own lowest charge there. The elements have r²SCAN's structures and magnetic orders in each method, but for weak moments and moves worth under 0.05 eV, and any change that r²SCAN found in a larger supercell is added in each. Unless it's noted otherwise, the r²SCAN and rev-vdW-DF2 values are VASP's, shifted by our DFT code's difference from it on single points in r²SCAN. The HSE06 value comes from the same code and supercells as its levels, with no dispersion forces. The rev-vdW-DF2 value comes from single points in VASP on r²SCAN's structures and spins, at each charge within 0.5 eV of the lowest in r²SCAN. HSE06's and rev-vdW-DF2's formation energies haven't been checked against measurements.", "r²SCAN": {"program": "VASP, shifted towards our DFT code", "charge": 1, "energy_eV": 0.21}, "HSE06": {"program": "our DFT code", "charge": 1, "energy_eV": 0.44, "by_charge_with_fermi_level_at_valence_band_top_eV": {"+1": -2.44}}, "rev-vdW-DF2": {"program": "VASP, shifted towards our DFT code", "charge": 1, "energy_eV": 0.36}, "agreement": {"on_the_sign": "they agree", "spread_eV": 0.23, "spread_as_percent_of_the_mean_size": 68}}, "explaining_quantities": {"about": "These are for the first supercell, and the charges that came out stable, except those whose energy is only an estimate. Each functional relaxes from the last one's structure, and stops once it's predicted to gain under 8 meV more (16 in r²SCAN, after its first step), so distances may be a few hundredths of an Å off its own minimum, or still the last one's. One k-point can split bonds that should be equal, by as much as 6% for a soft centre in a narrow gap, and so a splitting of that size doesn't show a real distortion. A guest's move off its site may be false too. Orbitals are Kohn–Sham ones at the supercell's one k-point, which misses the band edges, and count from that functional's own valence-band top with no correction for the cell's charge, so they aren't transition levels. The nearest atoms needn't all be bonded.", "host_band_edges_on_r²SCAN's_structure_with_the_mean_potentials_aligned": {"r²SCAN": {"valence_band_top_eV": 0.0, "conduction_band_bottom_eV": 4.98}, "HSE06": {"valence_band_top_eV": -0.69, "conduction_band_bottom_eV": 5.08}}, "host_static_permittivity_in_r²SCAN_principal_values": [7.8, 7.8, 7.8], "r²SCAN": {"moments_and_shares": "within VASP's atomic spheres", "by_charge": {"+1": {"no_atom_moved_in_this_functional": true, "nearest_atoms_Å": {"N": [2.47, 2.47, 2.47, 2.48, 2.48, 2.48], "Si": [2.83, 2.83, 2.83, 2.83, 2.83, 2.83]}, "largest_move_of_a_host_atom_Å": 0.05, "the_cell's_moment_μB": 0, "highest_filled_orbital": {"eV": -0.32, "percent_on_the_guest": 0}, "lowest_empty_orbital": {"eV": 5.2, "percent_on_the_guest": 0}}}}, "HSE06": {"moments_and_shares": "Hirshfeld's and Voronoi's, in our DFT code", "by_charge": {"+1": {"no_atom_moved_in_this_functional": true, "nearest_atoms_Å": {"N": [2.47, 2.47, 2.47, 2.48, 2.48, 2.48], "Si": [2.83, 2.83, 2.83, 2.83, 2.83, 2.83]}, "largest_move_of_a_host_atom_Å": 0.05, "the_cell's_moment_μB": 0, "highest_filled_orbital": {"eV": -0.34, "percent_on_the_guest": 0}, "lowest_empty_orbital": {"eV": 6.01, "percent_on_the_guest": 0}}}}, "DD-RSH-CAM": {"moments_and_shares": "Hirshfeld's and Voronoi's, in our DFT code", "by_charge": {"+1": {"no_atom_moved_in_this_functional": true, "nearest_atoms_Å": {"N": [2.47, 2.47, 2.47, 2.48, 2.48, 2.48], "Si": [2.83, 2.83, 2.83, 2.83, 2.83, 2.83]}, "largest_move_of_a_host_atom_Å": 0.05, "the_cell's_moment_μB": 0, "highest_filled_orbital": {"eV": -0.37, "percent_on_the_guest": 0}, "lowest_empty_orbital": {"eV": 7.12, "percent_on_the_guest": 0}}}}}, "structure": {"host": {"relaxed_in": "r²SCAN", "relaxed_by": "our DFT code", "cell": {"a": 7.606, "c": 2.906}, "sites": [["Si", "6h", 0.1754, 0.406, 0.25], ["N", "2c", "1/3", "2/3", 0.25], ["N", "6h", 0.3303, 0.2991, 0.25]], "starting_structure": "a measured one from the Crystallography Open Database"}, "defect_in_r²SCAN": {"supercell_vectors_Å": [[3.803, -6.587, 5.812], [-7.606, 0.0, 5.812], [-3.803, -6.587, -5.812]], "the_16_nearest_atoms_from_the_guest_by_charge_Å": {"+1": [["N", -2.36, 0.2, 0.71], ["N", 1.35, 1.95, 0.71], ["N", 1.01, -2.14, 0.71], ["N", -1.35, -1.95, -0.73], ["N", -1.01, 2.14, -0.73], ["N", 2.36, -0.2, -0.73], ["Si", -2.25, -1.55, 0.72], ["Si", -0.22, 2.72, 0.72], ["Si", 2.47, -1.17, 0.72], ["Si", -2.47, 1.17, -0.74], ["Si", 2.25, 1.55, -0.74], ["Si", 0.22, -2.72, -0.74], ["N", -1.37, -1.96, 2.16], ["N", -1.01, 2.17, 2.16], ["N", 2.38, -0.21, 2.16], ["N", -2.38, 0.21, -2.19]]}}}, "notes": {"on all the methods": ["Charges from +1 to −1 were calculated, in a supercell of 84 atoms whose images lie 9.6 Å apart. There, at one mean-value k-point, away from Γ, VASP relaxed 21 defect structures with PBEsol, and then, with r²SCAN, the best at each charge that the defect held. A relaxation stops, often at its first step in the second functional, once it is predicted to gain under 4 meV more in the first or 8 meV in the second (16 after its first step), and that gain is counted. One that runs out of steps may have up to 50 meV left. The size correction (after Kumagai and Oba) uses a static permittivity of 7.7 to 7.8 by axis. Of the structures in PBEsol, 12 began from random places, at a charge of +1. Where PBEsol left other forms near the best there, the lowest few were relaxed in r²SCAN too. Last, two in PBEsol began from the best structure of a nearby charge. That stage found no clearly lower state that is counted. Since the first supercell's size can decide between close structures, two more of them, at a charge of +1, were relaxed in r²SCAN in a larger one too. No clearly lower state came of that.", "At a charge of +1, it has 6 N at 2.47 Å and 6 Si at 2.83 Å.", "Only its likeliest places and some random ones were calculated, so a lower one may have been missed.", "A guest that takes a host atom's site, and leaves that atom between the others, can count as this defect too, but the search often misses such forms. The values aren't compared with those of the two as separate defects, which may cost less.", "Only the nearest neighbours are listed, so longer bonds may be left out.", "Every value leaves out spin–orbit coupling, which in r²SCAN hardly changes the host's gap.", "The host was relaxed with its symmetry kept. On a coarser k-mesh that both codes took, VASP's gap with the supercell's PAW files differs from our DFT code's in HSE06 by −0.003 eV (−0.1%), and in DD-RSH-CAM by +0.005 eV (+0.1%).", "DD-RSH-CAM's share of exact exchange comes from the electronic permittivity in r²SCAN, and wasn't made self-consistent. Fitted to the screening in the random-phase approximation on r²SCAN's bands, its inverse range is 1.46 Å⁻¹.", "The search can still miss a lower structure. In 91 settled defects of a random sample, twelve further random starting structures at each charge that they held lowered the least energy at some Fermi level by over 0.1 eV in 11, in r²SCAN's first supercell. The median of those falls was 0.4 eV (17% of the gap), and the largest 1.9 eV. Counting unstable charges too, 27 of 424 states fell by over 0.1 eV. This record's values include no such further random structures.", "To scale any error here, 0.1 eV is 1.7% of this crystal's gap in HSE06. The tests and other runs of ours that the methods' notes cite mostly used earlier builds of the programs."], "on r²SCAN": ["Aligned by the mean electrostatic potential, HSE06's valence-band top lies 0.69 eV below r²SCAN's, and its conduction-band bottom 0.10 eV above r²SCAN's, whose gap is 4.98 eV with the supercell's settings. Unless it is said below, a deep level stays put while those edges move, so its depth changes by that edge's shift.", "With r²SCAN, VASP also relaxed the states that are stable or nearly so in a larger supercell, of 168 atoms whose images lie 13.2 Å apart, and corrected them likewise. That changed their energies by +0.01 eV at +1. The results include those changes, while the structures are the first cell's. Any other charge takes the change of the nearest one that was repeated. Counting from the valence-band top, the first cell alone gave (+1/0) not settled.", "The level (+1/0) isn't settled: at a charge of 0, the search for a trapped electron found, as its lowest, one that has at most a quarter of its orbital on any one atom, and whose depth this method can't give. Such a carrier can still be a small polaron that one atom shares with its neighbours. By r²SCAN or r²SCAN+rVV10, with the self-interaction taken out, most that we examined had over two thirds of their orbital on seven atoms. It isn't known whether the defect can turn negative.", "From its element at 0 K, whatever else that would form, it costs 0.57 eV less.", "These further numbers aren't settled. A state at a charge of 0 isn't counted, since a carrier might trap itself more deeply. If it is counted, then by r²SCAN's own states, at +1, 0 and −1, (+1/0) lies 4.53 eV inside the conduction band. A level so far inside a band says little of the defect, since one of its two states is then far from the lowest at its charge. At a charge of 0 the search for a trapped electron found one that is bound by 0.85 eV, but only 16% of it lies on its leading atom. The distortion that traps the electron costs 2.05 eV, so that its light would peak at 2.87 eV.", "These numbers aren't settled, and are only for information. With the Fermi level at the valence-band top, the formation energy came out at 3.55 eV or less at a charge of 0. A bound isn't a run's energy, but that of the next charge with a weakly bound carrier added.", "With the Fermi level at the valence-band top, the formation energy is 12.59 eV at a charge of −1. By these runs that charge is never stable, and in a larger cell the defect may not keep it.", "N₂ is taken as no richer than at 1000 K and 1 bar, and all else is at 0 K. With the Fermi level less than 2.10 eV above the valence-band top its energy is below zero, so it would form until it had pushed the Fermi level back.", "HSE06 often makes so wide a gap too narrow, by a few tenths of an eV or, in the widest, by over 2 eV, so levels may lie further from one edge or both than is given, and one just inside the true gap may be missed. The edges' error also passes into the formation energies of charged states, and of those with a shallow or localised carrier.", "The chemical potentials rest on energies at 0 K in r²SCAN, by our DFT code, of the elements, the host and any competing phases, each relaxed within its symmetry and searched for lower magnetic states in small cells. Those phases were picked from lists of known and predicted crystals by earlier calculations and learned potentials' estimates, so one may have been missed. Unmeasured cells that seem to be only the host with a little of the guest weren't counted."], "on HSE06": ["Our DFT code then relaxed the perfect cell and four of the defect's structures in HSE06, on the same lattice. The perfect cell's atoms hardly moved. The valence-band top and the gap of 5.77 eV are HSE06's by our DFT code for the crystal's own cell, whose atoms were relaxed likewise, but on a k-mesh and with its symmetry kept. That hardly changed the gap.", "At each structure's end our DFT code searched for a lower electronic state, with the net spin free. The atoms were held in that search, so it can miss a state that is lower only once they have moved. For the states that count it found none more than 0.03 eV lower.", "With r²SCAN, VASP also relaxed the states that are stable or nearly so in a larger supercell, of 168 atoms whose images lie 13.2 Å apart, and corrected them likewise. That changed their energies by +0.01 eV at +1. HSE06 wasn't run in that cell, and its energies at those charges are given the same changes. Any other charge takes the change of the nearest one that was repeated.", "As the Fermi level rises through the gap, the defect's charge goes from +1 to 0. (+1/0) isn't settled: at a charge of 0, the search for a trapped electron found, as its lowest, one that has at most a quarter of its orbital on any one atom, and whose depth this method can't give. Such a carrier can still be a small polaron that one atom shares with its neighbours. By r²SCAN or r²SCAN+rVV10, with the self-interaction taken out, most that we examined had over two thirds of their orbital on seven atoms. It isn't known whether the defect can turn negative.", "Counting from the valence-band top, the study from r²SCAN's energies, in the same gap, has (+1/0) not settled.", "In HSE06 some of the charge is in a band at a charge of 0, so that state is left out.", "The defect's own relaxation in HSE06 gained 0.00 eV at +1 and 0.01 eV at −1.", "These further numbers aren't settled. A state at a charge of 0 isn't counted, since some of the charge is in a band. A state at a charge of 0 isn't counted, since a carrier is held only weakly or loosely, and a distortion that wasn't calculated might trap it. If they are counted, then by HSE06's own states, at +1, 0 and −1, (+1/0) lies 0.09 eV below the conduction-band bottom, and the uncounted state at a charge of 0 misses being stable by 4.56 eV. The energy of an electron in a wide orbital depends on the cell. At its one k-point, the perfect crystal's lowest empty level lies 0.32 eV above the conduction-band bottom, and the electron gains up to 0.15 eV by exchange with itself.", "HSE06 often makes so wide a gap too narrow, by a few tenths of an eV or, in the widest, by over 2 eV, so levels may lie further from one edge or both than is given, and one just inside the true gap may be missed."], "on DD-RSH-CAM": ["Our DFT code then relaxed the perfect cell and four of the defect's structures in DD-RSH-CAM, on the same lattice. The perfect cell's atoms moved by up to 0.01 Å, which gained 0.00 eV, and the defect's structures were given the same moves beforehand. The valence-band top and the gap of 6.87 eV are DD-RSH-CAM's by our DFT code for the crystal's own cell, whose atoms were relaxed likewise, but on a k-mesh and with its symmetry kept. That hardly changed the gap. DD-RSH-CAM's share of exact exchange falls from 100% at short range to 25% at long range, which is the inverse of the crystal's electronic permittivity, and is half way between at 0.3 Å.", "At each structure's end our DFT code searched for a lower electronic state, with the net spin free. The atoms were held in that search, so it can miss a state that is lower only once they have moved. For the states that count it found none more than 0.03 eV lower.", "With r²SCAN, VASP also relaxed the states that are stable or nearly so in a larger supercell, of 168 atoms whose images lie 13.2 Å apart, and corrected them likewise. That changed their energies by +0.01 eV at +1. DD-RSH-CAM wasn't run in that cell, and its energies at those charges are given the same changes. Any other charge takes the change of the nearest one that was repeated.", "As the Fermi level rises through the gap, the defect's charge goes from +1 to 0. (+1/0) isn't settled: at a charge of 0, the search for a trapped electron found, as its lowest, one that has at most a quarter of its orbital on any one atom, and whose depth this method can't give. Such a carrier can still be a small polaron that one atom shares with its neighbours. By r²SCAN or r²SCAN+rVV10, with the self-interaction taken out, most that we examined had over two thirds of their orbital on seven atoms. It isn't known whether the defect can turn negative.", "Counting from the valence-band top, the study from r²SCAN's energies, in HSE06's gap of 5.8 eV, has (+1/0) not settled.", "In DD-RSH-CAM some of the charge is in a band at a charge of 0, so that state is left out.", "The defect's own relaxation in DD-RSH-CAM gained 0.00 eV at +1 and 0.02 eV at −1.", "These further numbers aren't settled. A state at a charge of 0 isn't counted, since some of the charge is in a band. A state at a charge of 0 isn't counted, since a carrier is held only weakly or loosely, and a distortion that wasn't calculated might trap it. If they are counted, then by DD-RSH-CAM's own states, at +1, 0 and −1, (+1/0) lies 0.41 eV below the conduction-band bottom, and the uncounted state at a charge of 0 misses being stable by 4.43 eV. The energy of an electron in a wide orbital depends on the cell. At its one k-point, the perfect crystal's lowest empty level lies 0.33 eV above the conduction-band bottom, and the electron gains up to 0.46 eV by exchange with itself."]}, "run_times": ["HSE06 single point, with a search for lower states, in our DFT code (84 atoms): 217 s on 8 vCPUs (AMD EPYC).", "HSE06 relaxation, with a search for lower states, in our DFT code (84 atoms): 79 s on 8 vCPUs (AMD EPYC).", "HSE06 band edges of the host in our DFT code (14 atoms): 9 s on 16 vCPUs (AMD EPYC).", "HSE06 relaxation of the host's own cell in our DFT code (14 atoms): 15 s on 8 vCPUs (AMD EPYC).", "HSE06 band edges of the host in our DFT code (14 atoms): 36 s on 8 vCPUs (Intel Xeon).", "HSE06 relaxation, with a search for lower states, in our DFT code, 3 runs (85 atoms): 17 to 20 s each on one H200.", "HSE06 relaxation, with a search for lower states, in our DFT code (85 atoms): 21 s on one H100.", "DD-RSH-CAM single point, with a search for lower states, in our DFT code (84 atoms): 264 s on 8 vCPUs (AMD EPYC).", "DD-RSH-CAM relaxation, with a search for lower states, in our DFT code (84 atoms): 142 s on 8 vCPUs (AMD EPYC).", "DD-RSH-CAM band edges of the host in our DFT code (14 atoms): 12 s on 16 vCPUs (AMD EPYC).", "DD-RSH-CAM relaxation of the host's own cell in our DFT code (14 atoms): 55 s on 8 vCPUs (Intel Xeon).", "DD-RSH-CAM band edges of the host in our DFT code (14 atoms): 49 s on 8 vCPUs (Intel Xeon).", "DD-RSH-CAM relaxation, with a search for lower states, in our DFT code, 2 runs (85 atoms): 23 to 26 s each on one H200.", "DD-RSH-CAM relaxation, with a search for lower states, in our DFT code, 2 runs (85 atoms): 28 to 46 s each on one H100.", "HSE06 single point of a reference in our DFT code (1 atoms): 16 s on 8 vCPUs (AMD EPYC).", "r²SCAN single point, with a search for lower states, in our DFT code, 2 runs (84 to 85 atoms): 31 to 49 s each on 8 vCPUs (AMD EPYC).", "r²SCAN single point of a reference in our DFT code (1 atoms): 2 s on 8 vCPUs (AMD EPYC)."]}